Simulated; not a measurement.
{"formula": "CsKPdS2", "space_group": "Imm2", "property": "spin–orbit splittings at the band edges", "method": {"name": "r²SCAN with spin–orbit coupling", "program": "dft", "known_error": "In our tests on 11 semiconductors with no atom heavier than tellurium, r²SCAN's split-off energies were typically 5% under the measured ones (in Carrier and Wei, arXiv:cond-mat/0403409), while its gaps are usually too narrow, and its spin splittings have had only one test against measurement (Sakano et al., arXiv:1205.3005)."}, "notes": ["The bands, and so the gap, were made self-consistent with spin–orbit coupling, with no atom moved.", "Coordinates of k are in the reciprocal axes of the conventional cell.", "The remaining notes are on the crystal's structure and ground state.", "The gap in r²SCAN+rVV10 is typically 20 to 30% too narrow, by our tests."], "caution": "Some of these results are doubtful; see the notes after them.", "structure": {"cell": {"a": 3.657, "b": 7.365, "c": 9.853}, "sites": [["Cs", "2a", 0, 0, 0], ["K", "2a", 0, 0, 0.3815], ["Pd", "2b", 0, 0.5, 0.1869], ["S", "4d", 0, 0.2083, 0.6872]], "relaxed_in": "r²SCAN+rVV10", "starting_structure": "a calculated one from the Open Quantum Materials Database"}, "values": {"r²SCAN_gap_without_the_coupling_eV": 1.28, "r²SCAN_gap_with_the_coupling_eV": 1.27, "valence_top_at": "Γ", "conduction_bottom_at": "near k = (0.28, 0.51, 0.02)", "valence_spin_splitting_meV": 0, "valence_spin_splitting_coefficient_α_eV_Å": 0.1, "conduction_spin_splitting_meV": 14}, "ground_state": {"method": "r²SCAN+rVV10", "program": "dft", "energy_above_hull_meV_per_atom": 31, "magnetic_order": "none"}, "notes_on_the_results": {"notes": ["r²SCAN's gap with the coupling, 1.27 eV, is well under HSE06's with spin–orbit coupling, 2.15, which can make the spin splittings many times too large.", "Without the coupling, neither edge is a threefold level that lies clear of the other bands, so no split-off energy is given.", "Spins at the valence edge: the band's two branches lie within 1 meV of each other. Near Γ they part by 2αk, with a linear coefficient α of 0.10 eV Å along [0 1 0] and next to nothing across it. The spins keep mostly to one axis, along [1 0 0]. Their component along it makes up 96% of their squared length, with each direction of k weighted by its splitting squared. Rashba's pattern makes up 69% of the spins' squared length, with the same weights.", "Spins at the conduction edge: the band's two branches lie 14 meV apart. The edge is a valley away from the k-points at which time reversal makes them meet, so it has no linear coefficient."]}, "run_times": {"this_property": ["r²SCAN single point, 2 runs (5 atoms): 6 s (81 k-points) and 12 s (288 k-points) on 4 vCPUs (Intel Xeon).", "r²SCAN single point with band energies, 3 runs (5 atoms, 81 k-points): from 6 s (bands at 15 k-points) to 23 s (bands at 102 k-points) on 4 vCPUs (Intel Xeon), summing to 42 s.", "r²SCAN+SOC single point with band energies (5 atoms, 81 k-points, with a search for the band edges over many further k-points): 14 s on 16 vCPUs (Intel Xeon).", "Together these used 7.7 vCPU-minutes."]}}